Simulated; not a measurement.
{"formula": "CaCo2As2", "space_group": "P4/nmm", "property": "electric field gradients and quadrupole couplings", "method": {"name": "r²SCAN", "program": "dft", "known_error": "In our tests on 74 crystals, none a known magnet or with a U, 83 quadrupole couplings lay typically 10% from the measured ones, but small ones can be far off, and in four salts with nearly degenerate d orbitals Fe's Mössbauer splittings were mostly 1.6 to 3 times too large."}, "notes": ["The gradients are for atoms at rest. Vzz is the tensor's principal value of largest size. A coupling is the size of eQVzz/h, for the isotope's tabulated quadrupole moment Q (Stone, IAEA, INDC(NDS)-0833, 2021). A site's number counts its element's sites in the structure's order.", "The gradients are those of the magnetic state, whose order, uneven filling of the orbitals or slight distortion can give a site a gradient or an asymmetry that the structure's symmetry forbids. Where it makes a site's atoms differ, the largest is given. An NQR line leaves out the hyperfine field of that order, which would split it.", "The remaining notes are on the crystal's structure and ground state.", "r²SCAN puts the magnetic metals Cr, Fe and Co too low in energy beside many of their compounds, so one that has been made can seem unstable, most of all where that element is among its competing phases.", "r²SCAN can give a metal moments that are too large, or that the real one lacks, and can choose the wrong order."], "caution": "Some of these results are doubtful; see the notes after them.", "structure": {"origin_choice": 2, "cell": {"a": 4.098, "c": 9.597}, "sites": [["Ca", "2c", 0.25, 0.25, 0.257], ["Co", "2a", 0.75, 0.25, 0], ["Co", "2c", 0.25, 0.25, 0.6136], ["As", "2b", 0.75, 0.25, 0.5], ["As", "2c", 0.25, 0.25, 0.8587]], "relaxed_in": "r²SCAN", "starting_structure": "a calculated one from the Open Quantum Materials Database"}, "values": {"sites": {"Ca": {"Vzz_1e21_V_per_m2": 0.26, "asymmetry": 0.82, "isotope": "43Ca", "quadrupole_coupling_size_MHz": 0.253, "highest_NQR_line_MHz": 0.05}, "Co1": {"Vzz_1e21_V_per_m2": 2.18, "asymmetry": 0.83, "isotope": "59Co", "quadrupole_coupling_size_MHz": 22.1, "highest_NQR_line_MHz": 4.39}, "Co2": {"Vzz_1e21_V_per_m2": -4.38, "asymmetry": 0.15, "isotope": "59Co", "quadrupole_coupling_size_MHz": 44.5, "highest_NQR_line_MHz": 9.51}, "As1": {"Vzz_1e21_V_per_m2": -9.96, "asymmetry": 0.1, "Vzz_axis": "along c", "isotope": "75As", "quadrupole_coupling_size_MHz": 74.9, "highest_NQR_line_MHz": 37.5}, "As2": {"Vzz_1e21_V_per_m2": -1.78, "asymmetry": 0.07, "Vzz_axis": "along c (towards a neighbouring Co)", "isotope": "75As", "quadrupole_coupling_size_MHz": 13.4, "highest_NQR_line_MHz": 6.68}}}, "ground_state": {"method": "r²SCAN", "program": "dft", "energy_above_hull_meV_per_atom": 63, "magnetic_order": "antiferromagnetic"}, "notes_on_the_results": {"notes": ["By Löwdin's projections, As1's p orbital along the axis of Vzz holds 1.37 electrons, and the two across it 1.15 each on average; As2's p orbital along the axis of Vzz holds 1.33 electrons, and the two across it 1.35 each on average. These counts move charge from anions to cations, so they compare only between sites with like neighbours, and to about 0.03 electron. In our tests such counts followed large changes of a gradient, but not always those of about 10%.", "At Ca, Co1 and Co2, a coarser mesh of k-points may change the gradient by up to a quarter, or by 0.04 × 10²¹ V/m² where it is small.", "Where the asymmetry is near 1, Vzz's sign and axis say little.", "The remaining notes are on the crystal's structure and ground state.", "Another structure of this formula, one from the Materials Project in space group I4/mmm, lies 62 meV per atom below the crystal.", "In its magnetic order, a distortion strains the crystal by up to 0.4%, which is averaged out in the structure that is given."]}, "run_times": {"this_property": ["r²SCAN single point with electric field gradients, 2 runs (20 atoms, spin-polarised): 87 s (280 k-points) and 3.3 min (630 k-points) on 16 vCPUs.", "r²SCAN single point (20 atoms, 288 k-points, spin-polarised): 2.0 min on 16 vCPUs (Intel Xeon).", "Together these used 1.8 vCPU-hours."]}}